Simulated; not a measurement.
{"step": "H2* + Cl* → HCl* + H*", "face": "PtSi(011)", "about": "Part of a network of reactions for the thermal atomic layer deposition of PtSi on itself. The slab was cut from the crystal at rev-vdW-DF2's lattice (a = 5.657, b = 3.626, c = 5.967 Å), and is 8.2 Å thick, with its lowest 50% of atoms held and Si outermost. In rev-vdW-DF2 it had the lowest surface energy of 37 endings of 9 low-index faces that aren't polar, each in its smallest cell, at chemical potentials midway between those of the film's equilibria with its two neighbouring solids. In rev-vdW-DF2's tests of this slab with Cl, CO and an adatom, a finer k-mesh than the energies' moved an energy of adsorption by up to 0.02 eV (1.4%), and more held layers by 0.11 eV (9.7%), where the percentages are of those energies' mean size.", "method": "Plane-wave PAW DFT in our DFT code. rev-vdW-DF2 made the structures and vibrations, from starts that learned potentials proposed, and r²SCAN+rVV10, optB88-vdW and RPBE are single points on those structures. optB88-vdW is close kin to rev-vdW-DF2, so their agreement shows little, and RPBE has no dispersion, so it binds large fragments too weakly. A star marks what is adsorbed. Each fragment is alone in its cell on a clean face, where a film that grows is crowded and rough. Energies are electronic, with no zero-point energy unless they say so. The slab is Pt48Si48, with its lowest 48 atoms held, in a cell of 1.58 nm² by 30 Å, with a dipole correction. Its k-mesh is 2×2 shifted for structures and 2×2 shifted for energies, which are extrapolated from a Gaussian smearing of 0.2 eV. Each energy had a search for lower electronic states. rev-vdW-DF2's also tested for a magnet, and the other methods have spin only where it found one. Wavenumbers are with the slab held still, so by the reduced mass the stretch of a bond to one of its atoms is too low, by up to about half where that atom is much the lighter. Reactants and products are each at their lowest found, and apart, from runs that aren't among those timed here. For a metal complex that any cycle doses, a whole silane, H2, O2, O3 and N2O, that is only among the forms in which it lands from the gas. Atoms count as bonded within 1.22 times the sum of their covalent radii plus 0.1 Å, and hollows of different stacking aren't told apart.", "search": "The learned potential PET-MAD began 18 scans and 40 guesses with the bonds half made, and refined the lowest, which it also tried at 24 other places. Another learned potential climbed from 32 copies of the lowest tops. DFT tried 1 of the lowest paths, and a lower one may exist. Moves between sites and conformers are taken to be faster than the step. One calculator jumped between all these structures, which is the likely cause of any warning on its trajectory's energy.", "known_errors": ["Against 15 barriers of small molecules on Ru, Rh, Ir and NiAl, derived from measurements (three are those of functionals that match molecular beams, one of them RPBE), the mean absolute error was 0.41 eV (46% of the mean size) in rev-vdW-DF2, 0.50 (55%) in r²SCAN+rVV10, 0.35 (39%) in optB88-vdW and 0.16 (18%) in RPBE. On average rev-vdW-DF2 put the 7 from the gas 0.56 eV (77%) too low, the 5 splittings on the surface 0.29 eV (31%) too low and the 3 recombinations 0.28 eV (22%) too high. In rev-vdW-DF2, 29 differences between them of over 0.2 eV (0.87 on average) were 58% off, and 86% had the right sign. So rev-vdW-DF2 missed our pass mark (0.2 eV and 25%, with differences under 50% off and 85% right in sign). RPBE met it. Trends between faces are barely tested. No measured case had a halogen, a precursor or a large ligand, or was on Mo or a silicide.", "A random 162 steps were searched again on PET-MAD alone, about three times as hard and from another seed. In rev-vdW-DF2 its top was over 0.1 eV lower (about 14% of a typical barrier) in 24, and that much higher in 11. Only 10 of the lower ones were converged saddles that lead to the products, and those were at most 0.5 eV lower.", "As a test of the program alone, VASP made r²SCAN+rVV10 single points on the same structures for 1099 steps of smaller fragments without spin. Its barriers differed from our DFT code's by a mean 0.004 eV (0.6% of their mean size), and by at most 0.03."], "outcome": "The top is a saddle that was converged on DFT's forces, with a negative curvature along its mode. DFT relaxations from its two sides gave the structures before and after it. Those could stop at 0.05 eV/Å, so either may be a shelf and no true minimum.", "top_above_the_reactants_eV": {"rev-vdW-DF2": 1.12, "r²SCAN+rVV10": 1.09, "optB88-vdW": 1.23, "RPBE": 1.23, "range": "0.14 eV, 12% of their mean size (0.14 eV without RPBE)"}, "reaction_energy_eV": {"rev-vdW-DF2": 0.71, "r²SCAN+rVV10": 0.7, "optB88-vdW": 0.74, "RPBE": 0.74, "range": "0.04 eV, 6% of their mean size (0.04 eV without RPBE)", "signs": "agree"}, "rates": {"about": "By transition-state theory, at kT/h over the highest in free energy of the top and the two sides, with no tunnelling, diffusion or count of equivalent paths. Where two fragments meet, a constant is per site, and is to be multiplied by both coverages. The adsorbate's atoms vibrate harmonically on a rigid slab, with imaginary modes and those under 50 cm⁻¹ raised to that, which understates the entropy of what is loosely bound.", "°C": [200, 300, 400], "forward": {"rev-vdW-DF2_zero_point_change_to_the_top_eV": 0.0, "rev-vdW-DF2_prefactor_over_the_top_at_300_°C_per_s": "1.8e+10", "log10_rate_constant_per_s": {"rev-vdW-DF2": [-1.6, 0.4, 1.7], "r²SCAN+rVV10": [-1.2, 0.6, 1.9], "optB88-vdW": [-2.7, -0.6, 0.9], "RPBE": [-2.6, -0.5, 0.9], "range": [1.5, 1.2, 1.0], "range_without_RPBE": [1.5, 1.2, 1.0]}}, "backward": {"rev-vdW-DF2_zero_point_change_to_the_top_eV": -0.07, "rev-vdW-DF2_prefactor_over_the_top_at_300_°C_per_s": "3.5e+11", "log10_rate_constant_per_s": {"rev-vdW-DF2": [7.9, 8.5, 8.9], "r²SCAN+rVV10": [8.1, 8.7, 9.1], "optB88-vdW": [7.1, 7.8, 8.4], "RPBE": [7.1, 7.8, 8.4], "range": [1.0, 0.9, 0.7], "range_without_RPBE": [1.0, 0.9, 0.7]}}}, "in_rev-vdW-DF2": {"apart": {"H2*": "no bond to the slab", "Cl*": "Cl to 1 Si", "HCl*": "no bond to the slab", "H*": "H to 1 Si"}, "along_the_path": {"before": {"eV_against_the_top_on_the_structures_mesh": -1.1, "parting_H1–H2_Å": 0.75, "forming_H1–Cl3_Å": 3.58, "bonded": "Cl to 1 Si"}, "top": {"eV_against_the_top_on_the_structures_mesh": 0.0, "parting_H1–H2_Å": 1.11, "forming_H1–Cl3_Å": 1.52, "bonded": "H to 1 Si; Cl to 1 Si"}, "after": {"eV_against_the_top_on_the_structures_mesh": -0.29, "parting_H1–H2_Å": 1.85, "forming_H1–Cl3_Å": 1.3, "bonded": "H to 1 Si"}}, "at_the_top": {"bonds_to_the_slab_Å": {"H2–Si(s)": [1.63], "Cl3–Si(s)": [2.39]}, "own_bonds_Å": {"H1–Cl3": 1.52}, "bader_charge_e": -0.64, "bader_charges_e": {"H1": 0.31, "H2": -0.5, "Cl3": -0.45}, "work_function_eV": {"clean": 5.07, "with_it": 4.85}, "largest_move_of_a_slab_atom_Å": 0.14, "wavenumbers_cm-1": "745i 60 138 247 461 836 886 1089 1628", "structure_Å": "H1 0.00 0.00 1.80; H2 0.83 0.64 1.46; Cl3 -1.15 -0.93 2.16; Si(s) 0.97 0.98 -0.13; Si(s) -1.44 -1.52 -0.13"}}, "run_times": ["a search for a fragment's poses with the learned potential PET-MAD (98 atoms): 103 s on 16 vCPUs (AMD EPYC).", "a search for a step's saddles with the learned potential PET-MAD (99 atoms): 1,367 s on 16 vCPUs (Intel Xeon).", "rev-vdW-DF2 search for a saddle and its ends in our DFT code, with the learned potential PET-MAD choosing the steps (99 atoms): 1,075 s on 16 vCPUs (Intel Xeon).", "rev-vdW-DF2 relaxation of a slab in our DFT code (96 atoms): 43 s on 16 vCPUs (AMD EPYC).", "rev-vdW-DF2 single point on a slab in our DFT code, with a search for lower electronic states, 3 runs (96 to 99 atoms): 36 to 466 s each on 16 vCPUs (AMD EPYC).", "r²SCAN+rVV10 single point on a slab in our DFT code, with a search for lower electronic states, 2 runs (96 to 99 atoms): 159 to 306 s each on 16 vCPUs (AMD EPYC, Intel Xeon).", "optB88-vdW single point on a slab in our DFT code, with a search for lower electronic states, 2 runs (96 to 99 atoms): 48 to 75 s each on 16 vCPUs (AMD EPYC).", "RPBE single point on a slab in our DFT code, with a search for lower electronic states, 2 runs (96 to 99 atoms): 34 to 56 s each on 16 vCPUs (AMD EPYC).", "searches for saddles and their ends with a learned potential, and not DFT (99 atoms): 17 s on one shared H100.", "rev-vdW-DF2 force constants of an adsorbate by finite differences in our DFT code (99 atoms): 1,306 s on 16 vCPUs (Intel Xeon)."]}